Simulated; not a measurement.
{"material": "amorphous Si₈₂N₁₂O₆ at 2.374 g/cm³", "family": "covalent amorphous films", "design": {"base": "Si", "second": "O", "second_percent": 6, "third": "N", "third_percent": 12, "fourth": null, "fourth_percent": 0, "packing": 97}, "nominal_atomic_percent": {"N": 12.0, "O": 6.0, "Si": 82.0}, "method": "One cell of this glass, which learned potentials quenched from the melt and DFT then relaxed. One cell's values scatter about the glass's. Springs hindered gas molecules from forming while it was hot, and where there is Si they also hinder any O from bonding to C or H. The density is an input. So fast a quench leaves far more dangling bonds than a real film has, and the composition may really crystallise or unmix. VASP then calculated the cells in r²SCAN+rVV10 at one k-point, without spin. A cell counts as relaxed if no force is over 0.15 eV/Å. A learned potential proposes how the ions follow a strain or a field, and directions in which it slides are pinned. That can leave one cell's modulus a fifth too high. The moduli are Voigt's averages, an upper bound. Neighbours are counted within 0.4 Å of the sum of their covalent radii but not across four-membered rings, and their means are over the atoms other than hydrogen. The mean bond length averages each kind of bond's median, and leaves out bonds to hydrogen. The formation energy is from the elements' crystals and molecules, whose runs had their own cutoff and k-meshes, with no correction. The electrons' responses are plain r²SCAN's. The spectrum is of independent electrons on a finer mesh, with the empty bands raised by HSE06's shift. The index is at 633 nm, from ε∞ in a finite field, with that spectrum's dispersion. A defect's absorption can pull a cell's index below √ε∞.", "check_against_measurements": {"summary": "Against measurements on deposited films, at their measured densities, this method's mean error, and its root-mean-square error in a change, were: Young's modulus 15% high and 31% (9 cases, and 4 with no value); index 31% high and 76% (10 cases, and 7 with no value); dielectric constant κ 4% low and 23% (13 cases, and 1 with no value). Over amorphous materials of all sorts, they were 1% high and 2% for 50 bond lengths, and 1% high and 13% for 53 coordination numbers. The index did no better than predicting no change. No formation energy or thermal conductivity was compared.", "properties": {"Young's modulus": {"bar": "missed, with an error in a change of 31%, against a bar of 22% and 143% for predicting no change", "least_change_taken_as_resolved": "37%"}, "dielectric constant κ": {"bar": "missed, with an error in a change of 23%, against a bar of 15% and 40% for predicting no change", "least_change_taken_as_resolved": "27%"}, "mean bond length": {"bar": "missed, with an error in a change of 2.7% among films, against a bar of 2% and 22% for predicting no change", "least_change_taken_as_resolved": "4%"}, "mean coordination number": {"bar": "missed, with an error in a change of 13% (15% among films), against a bar of 10% and 69% for predicting no change", "least_change_taken_as_resolved": "17%"}}, "failed": {"refractive index": "an error in a change of 76%, against a bar of 3.5% and 18% for predicting no change"}}, "atoms_in_the_cell": {"N": 12, "O": 6, "Si": 82}, "density_g_per_cm3": 2.374, "youngs_modulus_gpa": 120.152, "mean_coordination": 3.74, "mean_bond_length_angstrom": 2.201, "formation_energy_ev_per_atom": -0.218, "pressure_gpa": -0.058, "bulk_modulus_gpa": 74.161, "shear_modulus_gpa": 48.843, "failures": [], "structure_from_the_learned_potential": {"cubic_cell_side_angstrom": 12.154, "positions_angstrom": {"N": [[3.191, 10.448, 4.972], [4.217, 10.609, 7.656], [5.156, 9.387, 3.301], [1.514, 10.27, 7.098], [2.534, 10.138, 9.695], [6.739, 5.021, 2.691], [0.754, 10.886, 3.344], [3.756, 0.596, 9.632], [1.115, 0.233, 8.861], [2.404, 2.903, 8.776], [4.75, 8.228, 5.993], [2.906, 0.694, 6.835]], "O": [[9.238, 3.215, 5.154], [8.555, 3.017, 2.755], [7.528, 1.863, 6.624], [7.622, 4.553, 6.626], [6.248, 2.312, 2.039], [6.616, 3.158, 4.581]], "Si": [[10.261, 9.345, 7.191], [8.678, 9.724, 1.024], [8.035, 2.492, 9.635], [4.01, 8.956, 4.577], [5.798, 6.724, 6.042], [10.905, 4.54, 7.097], [3.281, 1.214, 3.496], [8.38, 6.009, 9.537], [8.464, 8.535, 4.299], [0.69, 11.04, 12.054], [2.96, 11.086, 6.562], [3.692, 1.079, 11.368], [2.829, 4.429, 7.926], [0.24, 9.482, 6.186], [2.557, 1.182, 8.49], [10.988, 11.274, 10.566], [0.01, 2.382, 11.119], [2.244, 9.481, 11.259], [7.73, 3.193, 5.757], [4.336, 8.959, 0.086], [6.833, 0.924, 1.327], [5.642, 4.842, 11.631], [10.749, 8.774, 1.584], [11.045, 5.365, 3.321], [4.199, 6.74, 11.606], [8.385, 11.638, 2.462], [7.309, 9.593, 7.593], [10.503, 7.297, 10.017], [7.37, 5.444, 1.077], [3.989, 11.023, 9.356], [11.388, 7.126, 0.024], [10.524, 7.62, 3.586], [1.427, 7.289, 11.344], [8.687, 1.26, 7.669], [1.56, 5.721, 9.557], [6.984, 3.364, 3.013], [10.85, 2.091, 7.339], [11.485, 5.367, 9.168], [8.824, 11.079, 11.26], [3.814, 3.37, 11.954], [2.497, 11.179, 3.491], [2.489, 6.473, 1.173], [5.568, 10.409, 10.903], [11.768, 0.986, 9.293], [9.878, 3.423, 3.651], [8.106, 7.696, 6.445], [7.56, 9.76, 9.882], [7.197, 7.82, 0.746], [1.969, 3.604, 10.397], [5.653, 5.998, 3.705], [1.525, 1.025, 0.133], [1.511, 2.108, 2.249], [10.166, 2.059, 0.255], [2.46, 7.333, 3.529], [10.454, 0.449, 1.956], [1.167, 10.604, 8.747], [11.309, 9.411, 9.25], [8.186, 1.16, 11.564], [12.033, 1.12, 5.519], [6.552, 4.399, 9.508], [6.356, 8.167, 2.951], [5.053, 11.851, 0.551], [11.645, 5.041, 1.073], [5.025, 5.445, 8.006], [2.194, 1.643, 5.504], [6.934, 7.633, 10.503], [8.786, 5.604, 7.234], [4.162, 10.173, 2.053], [11.923, 10.753, 1.922], [9.214, 10.805, 4.506], [11.574, 1.893, 3.378], [9.693, 4.202, 10.308], [0.43, 7.551, 4.837], [0.187, 5.23, 5.339], [2.266, 4.092, 5.637], [2.581, 4.154, 1.711], [3.41, 5.148, 3.775], [5.032, 9.092, 7.507], [4.846, 7.409, 9.32], [8.821, 11.186, 6.795], [9.498, 4.316, 0.476], [11.72, 11.07, 4.668]]}}, "structure_relaxed_by_dft": {"cubic_cell_side_angstrom": 12.154, "positions_angstrom": {"N": [[3.225, 10.527, 4.948], [4.263, 10.609, 7.657], [5.182, 9.406, 3.325], [1.576, 10.201, 7.082], [2.592, 10.108, 9.69], [6.82, 4.996, 2.671], [0.806, 10.958, 3.325], [3.71, 0.59, 9.63], [1.106, 0.147, 8.819], [2.269, 2.844, 8.683], [4.64, 8.24, 5.993], [2.921, 0.675, 6.829]], "O": [[9.219, 3.236, 5.18], [8.567, 2.927, 2.779], [7.483, 1.956, 6.674], [7.594, 4.663, 6.579], [6.248, 2.301, 2.034], [6.604, 3.181, 4.58]], "Si": [[10.375, 9.451, 7.24], [8.731, 9.705, 1.01], [8.065, 2.466, 9.654], [3.982, 9.012, 4.56], [5.05, 6.486, 5.914], [10.869, 4.512, 7.094], [3.377, 1.298, 3.504], [8.295, 5.951, 9.547], [8.523, 8.546, 4.344], [0.742, 11.009, 12.037], [3.004, 11.085, 6.557], [3.636, 1.128, 11.348], [2.76, 4.373, 7.906], [0.295, 9.496, 6.135], [2.517, 1.14, 8.465], [11.01, 11.242, 10.593], [12.153, 2.277, 11.08], [2.301, 9.467, 11.259], [7.7, 3.263, 5.77], [4.397, 8.982, 0.106], [6.833, 0.921, 1.313], [5.562, 4.807, 11.659], [10.808, 8.787, 1.598], [11.007, 5.317, 3.333], [4.209, 6.759, 11.699], [8.403, 11.624, 2.451], [7.317, 9.535, 7.57], [10.611, 7.274, 10.125], [7.422, 5.419, 1.052], [4.032, 11.03, 9.356], [11.554, 7.151, 0.094], [10.518, 7.589, 3.562], [1.566, 7.247, 11.305], [8.657, 1.277, 7.647], [1.516, 5.748, 9.456], [7.003, 3.335, 3.012], [10.834, 2.057, 7.337], [11.442, 5.34, 9.157], [8.848, 11.068, 11.253], [3.591, 3.443, 11.824], [2.544, 11.273, 3.477], [2.52, 6.444, 1.303], [5.612, 10.44, 10.912], [11.761, 0.911, 9.253], [9.88, 3.362, 3.676], [8.69, 7.91, 6.588], [7.587, 9.781, 9.851], [7.246, 7.823, 0.758], [1.808, 3.58, 10.256], [5.773, 6.006, 3.675], [1.508, 1.012, 0.175], [1.547, 2.116, 2.309], [10.182, 2.013, 0.257], [2.438, 7.413, 3.553], [10.488, 0.415, 1.942], [1.214, 10.527, 8.735], [11.353, 9.377, 9.318], [8.189, 1.139, 11.568], [12.059, 1.11, 5.542], [6.507, 4.329, 9.52], [6.398, 8.192, 2.994], [5.036, 11.898, 0.523], [11.668, 5.05, 1.079], [4.926, 5.401, 8.082], [2.213, 1.622, 5.497], [6.994, 7.658, 10.499], [8.765, 5.653, 7.251], [4.2, 10.206, 2.045], [11.981, 10.763, 1.906], [9.272, 10.829, 4.491], [11.587, 1.852, 3.397], [9.647, 4.203, 10.305], [0.401, 7.551, 4.85], [0.155, 5.222, 5.343], [2.199, 4.051, 5.639], [1.817, 4.182, 1.207], [3.55, 5.506, 4.336], [5.045, 9.065, 7.492], [4.87, 7.409, 9.349], [8.783, 11.196, 6.782], [9.533, 4.252, 0.456], [11.772, 11.096, 4.665]]}}, "run_times": ["melt and quenches on learned NEPs in LAMMPS, and an anneal on PET-MAD-S 1.6, 6 runs (100 atoms): 4,284 to 5,657 s each on 4 vCPUs (AMD EPYC).", "r²SCAN+rVV10 relaxation in VASP, 6 runs (100 atoms): 485 to 2,150 s each on 16 vCPUs (AMD EPYC).", "r²SCAN response to a field in VASP, 2 runs (100 atoms): 1,796 to 2,645 s each on 16 vCPUs (AMD EPYC, Intel Xeon).", "r²SCAN+rVV10 force constants in VASP, 2 runs (100 atoms): 758 to 981 s each on 16 vCPUs (AMD EPYC, Intel Xeon).", "r²SCAN+rVV10 elastic constants in VASP, 6 runs (100 atoms): 976 to 1,492 s each on 16 vCPUs (AMD EPYC, Intel Xeon).", "HSE06 levels in VASP, 4 runs (100 atoms): 120 to 291 s each on 16 vCPUs (AMD EPYC).", "r²SCAN optical spectrum in VASP, 4 runs (100 atoms): 714 to 886 s each on 16 vCPUs (AMD EPYC).", "r²SCAN response to a field in VASP, with no result, 2 runs: 98 to 108 s each on 16 vCPUs (AMD EPYC)."]}